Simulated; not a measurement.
{"formula": "Cs2RbAg3Sb2", "space_group": "R-3m", "property": "effective masses", "method": {"name": "r²SCAN+rVV10 without spin–orbit coupling or phonons, as the bare bands' conductivity masses, averaged over each edge's carriers at 300 K", "program": "The DFT code and BoltzTraP2 26.3.1", "known_error": "In our tests against HSE06 with spin–orbit coupling, r²SCAN's mean masses were 8% off for the electrons of 12 semiconductors and 13% off for the holes of nine, which were mostly too light."}, "notes": ["A carrier's mass is the harmonic mean over directions.", "The distance to the next band is the least at one k-point, among the states within 0.1 eV of the edge.", "Spin–orbit coupling on its heavy atoms can change the masses markedly.", "Coordinates of k are in the reciprocal axes of the conventional cell.", "The remaining notes are on the crystal's structure and ground state.", "The gap in r²SCAN+rVV10 is typically 20 to 30% too narrow, by our tests."], "values": {"electron_mass_mₑ": 0.43, "electron_masses_by_direction_mₑ": {"in the ab plane": 0.32, "along c": 1.4}, "electron_density_of_states_mass_mₑ": 0.52, "effective_density_of_conduction_states_at_300_K_per_cm3": 9.4e+18, "conduction_bottom_at": "zone-boundary point k = (0, 0, 1.5)", "distance_to_the_next_conduction_band_eV": 0.35, "hole_mass_mₑ": 0.97, "hole_masses_by_direction_mₑ": {"in the ab plane": 1.0, "along c": 0.87}, "hole_density_of_states_mass_mₑ": 3.6, "effective_density_of_valence_states_at_300_K_per_cm3": 1.7e+20, "valence_top_at": "near k = (0.21, 0.39, 1)", "distance_to_the_next_valence_band_eV": 0.12}, "structure": {"cell": {"a": 6.561, "c": 22.902}, "sites": [["Cs", "6c", 0, 0, 0.4143], ["Rb", "3a", 0, 0, 0], ["Ag", "9d", 0.5, 0, 0.5], ["Sb", "6c", 0, 0, 0.2509]], "relaxed_in": "r²SCAN+rVV10", "starting_structure": "a calculated one from the Open Quantum Materials Database"}, "ground_state": {"method": "r²SCAN+rVV10", "program": "dft", "energy_above_hull_meV_per_atom": 33, "magnetic_order": "none"}, "run_times": {"this_property": ["r²SCAN+rVV10 single point with band energies, 2 runs (8 atoms, 36 k-points): 10 s (bands at 1 k-point) and 18 s (bands at 28 k-points) on 4 vCPUs (Intel Xeon).", "r²SCAN+rVV10 single point with band energies, 5 runs (8 atoms, 36 k-points): from 11 s (bands at 104 k-points) to 20 s (bands at 320 k-points) on 16 vCPUs (Intel Xeon), summing to 82 s.", "BoltzTraP2, band interpolation and Boltzmann transport (8 atoms, 6 bands, 501 irreducible k-points): 9 s on 4 vCPUs (AMD EPYC).", "Together these used 24 vCPU-minutes."]}}